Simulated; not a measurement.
{"formula": "C10H22Br2N2", "space_group": "C2/c", "property": "spin–orbit splittings at the band edges", "method": {"name": "r²SCAN with spin–orbit coupling", "program": "dft", "known_error": "In our tests on 11 semiconductors with no atom heavier than tellurium, r²SCAN's split-off energies were typically 5% under the measured ones (in Carrier and Wei, arXiv:cond-mat/0403409), while its gaps are usually too narrow, and its spin splittings have had only one test against measurement (Sakano et al., arXiv:1205.3005)."}, "notes": ["The bands, and so the gap, were made self-consistent with spin–orbit coupling, with no atom moved.", "The crystal has an inversion, which with time reversal keeps every level twofold, so no band's spins are split.", "Coordinates of k are in the reciprocal axes of the conventional cell.", "The remaining notes are on the crystal's structure and ground state.", "In a crystal of molecules, the gap in r²SCAN+rVV10 was typically 35 to 45% narrower than by G₀W₀ in our tests."], "structure": {"cell": {"a": 11.428, "b": 10.609, "c": 11.473, "beta": 108.9}, "sites": [["C", "8f", 0.0114, 0.2286, 0.3196], ["C", "8f", 0.0362, 0.301, 0.953], ["C", "8f", 0.0658, 0.3487, 0.3883], ["C", "8f", 0.0852, 0.3338, 0.5256], ["C", "8f", 0.0941, 0.1849, 0.0256], ["H", "8f", 0.0022, 0.427, 0.3507], ["H", "8f", 0.0213, 0.2809, 0.8559], ["H", "8f", 0.0356, 0.1022, 0.9933], ["H", "8f", 0.0709, 0.1477, 0.3593], ["H", "8f", 0.101, 0.38, 0.9806], ["H", "8f", 0.125, 0.4198, 0.5751], ["H", "8f", 0.1519, 0.258, 0.5636], ["H", "8f", 0.1527, 0.3711, 0.3719], ["H", "8f", 0.1458, 0.1178, 0.2046], ["H", "8f", 0.1719, 0.2744, 0.1937], ["H", "8f", 0.1855, 0.1641, 0.0201], ["N", "8f", 0.1086, 0.2014, 0.1592], ["Br", "8f", 0.1843, 0.0764, 0.7671]], "relaxed_in": "r²SCAN+rVV10", "starting_structure": "a measured one from the Crystallography Open Database"}, "values": {"r²SCAN_gap_without_the_coupling_eV": 5.48, "r²SCAN_gap_with_the_coupling_eV": 5.42, "valence_top_at": "near k = (0.88, 0.04, −0.58)", "conduction_bottom_at": "Γ", "valence_spin_splitting_meV": 0, "valence_spin_splitting_coefficient_α_eV_Å": 0, "conduction_spin_splitting_meV": 0, "conduction_spin_splitting_coefficient_α_eV_Å": 0}, "ground_state": {"method": "r²SCAN+rVV10", "program": "dft", "energy_above_hull_meV_per_atom": 85, "magnetic_order": "none"}, "notes_on_the_results": {"notes": ["Without the coupling, neither edge is a threefold level that lies clear of the other bands, so no split-off energy is given.", "The remaining notes are on the crystal's structure and ground state.", "Its volume ends 6% smaller than in the measured structure from which it began. The calculation leaves out thermal and zero-point expansion."]}, "run_times": {"this_property": ["r²SCAN single point, 2 runs (72 atoms): 9 s (16 k-points) and 13 s (64 k-points) on 16 vCPUs.", "r²SCAN single point with band energies, 2 runs (72 atoms, 16 k-points): 8 s (bands at 11 k-points) and 17 s (bands at 53 k-points) on 16 vCPUs (AMD EPYC).", "r²SCAN+SOC single point with band energies (72 atoms, 16 k-points, with a search for the band edges over many further k-points): 23 s on 16 vCPUs (AMD EPYC).", "Together these used 19 vCPU-minutes."]}}